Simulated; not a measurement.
{"formula": "CoPt2", "space_group": "Cm", "property": "plasma frequency and Fermi velocity", "method": {"name": "r²SCAN", "program": "The DFT code and BoltzTraP2 26.3.1", "known_error": "In our tests on 28 metals, its plasma frequencies missed the measured ones by 13% in the median and were mostly too high, most of all in the magnets Fe and FeSn, at 1.7 and 2.6 times the measured."}, "notes": ["BoltzTraP2 interpolated the bands from 1828 irreducible k-points. The sums over the Fermi surface are at 300 K, without spin–orbit coupling. The plasma frequency is Drude's, unscreened. All electrons are taken to have one mean free path λ, which isn't calculated. Correlations that make electrons heavier are left out.", "These are the figures of the magnetic order that is given, and can change much with that order.", "The remaining notes are on the crystal's structure and ground state.", "r²SCAN puts the magnetic metals Cr, Fe and Co too low in energy beside many of their compounds, so one that has been made can seem unstable, most of all where that element is among its competing phases.", "r²SCAN can give a metal moments that are too large, or that the real one lacks, and can choose the wrong order."], "caution": "The crystal's structure or ground state is in some doubt; see the notes after the results.", "values": {"plasma_frequency_eV": 5.63, "rms_fermi_velocity_1e5_m_per_s": 4.9, "resistivity_times_mean_free_path_1e-16_ohm_m2": 9.35, "lowest_plasma_frequency_eV": 4.26, "highest_plasma_frequency_eV": 6.81, "resistivity_times_mean_free_path_along_best_axis_1e-16_ohm_m2": 5.91, "resistivity_times_mean_free_path_along_worst_axis_1e-16_ohm_m2": 18.0, "spin_polarisation_of_current_percent": 45}, "structure": {"cell": {"a": 10.127, "b": 2.722, "c": 6.397, "beta": 104.86}, "sites": [["Co", "2a", 0, 0, 0], ["Co", "2a", 0.3345, 0, 0.6697], ["Pt", "2a", 0.0464, 0, 0.6259], ["Pt", "2a", 0.3946, 0, 0.2744], ["Pt", "2a", 0.6711, 0, 0.3442], ["Pt", "2a", 0.7287, 0, 0.9405]], "relaxed_in": "r²SCAN", "starting_structure": "a calculated one from the Alexandria database"}, "ground_state": {"method": "r²SCAN", "program": "dft", "energy_above_hull_meV_per_atom": 101, "magnetic_order": "ferromagnetic"}, "notes_on_the_results": {"notes": ["The plasma frequency is 6.81 eV along b, 5.55 at 20° from [101] and 4.26 at 6° from [10−1], with a root mean square of 5.63.", "The resistivity times λ is 5.91 × 10⁻¹⁶ Ω m² along b, 10.4 at 20° from [101] and 18.0 at 6° from [10−1], with a harmonic mean of 9.35.", "The mean plasma frequency is 4.80 eV for the majority spin and 2.95 eV for the minority spin, which add in squares. In these sums the two spins have 0.20 and 0.52 states per eV and atom, with root-mean-square velocities of 7.86 and 3.03 × 10⁵ m/s. With one relaxation time, the current's spin polarisation is 45%, in favour of the majority spin.", "The remaining notes are on the crystal's structure and ground state.", "The crystal lies 101 meV per atom above another structure of this formula, one from Alexandria in space group I4/mmm."]}, "run_times": {"this_property": ["r²SCAN single point with band energies, 9 runs (6 atoms, 1,120 k-points, spin-polarised): from 57 s to 2.4 min (both of those: bands at 320 k-points) on 16 vCPUs (Intel Xeon), summing to 13 min.", "BoltzTraP2, band interpolation and Boltzmann transport, 3 runs (6 atoms, 17 bands): from 29 s (706 irreducible k-points) to 49 s (1,828 irreducible k-points) on 4 vCPUs (AMD EPYC), summing to 1.8 min.", "Together these used 3.5 vCPU-hours."]}}